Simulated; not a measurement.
{"formula": "HgCdSeS", "space_group": "R3m", "property": "point defect", "of": {"defect": "Hg vacancy"}, "method": {"name": "DD-RSH-CAM supercell at one k-point, with the atoms held where r²SCAN+rVV10 left them after a search in PBEsol, and corrected for its size", "program": "VASP 6.6.1, with our DFT code for the band gap and the permittivities, and pydefect 0.10.1 for the correction"}, "notes": ["Those differ slightly, which adds to the error of any difference between the runs, and can by itself fail a check.", "At a charge of 0 or above, the vacancy's holes can bond the anions around it in many ways. So further starting structures brought those anions together, or moved one towards the empty site. The most promising new structures, if any, were also relaxed in r²SCAN+rVV10, and count where it finds them clearly lower. A still lower one isn't ruled out.", "Only the nearest neighbours are listed, so longer bonds may be left out.", "The remaining notes are on the crystal's structure and ground state.", "The ground state's two gaps alone don't show whether spin–orbit coupling has inverted the bands."], "caution": "Some of these results are doubtful; see the notes after them.", "structure": {"cell": {"a": 4.239, "c": 20.782}, "sites": [["Hg", "3a", 0, 0, 0], ["Cd", "3a", 0, 0, 0.4917], ["Se", "3a", 0, 0, 0.6192], ["S", "3a", 0, 0, 0.1227]], "relaxed_in": "r²SCAN+rVV10", "starting_structure": "a calculated one from the Alexandria database"}, "values": {"host_band_gap_eV": 0.91, "stable_charges": [2, 0, -2], "further_charges_may_be_stable": true, "transition_levels": [{"charges": "+2/0", "above_valence_band_eV": 0.45, "below_conduction_band_eV": 0.47}, {"charges": "0/-2", "above_valence_band_eV": 0.61, "below_conduction_band_eV": 0.3}]}, "ground_state": {"method": "r²SCAN+rVV10", "program": "our DFT code", "energy_above_hull_meV_per_atom": 37, "magnetic_order": "none"}, "notes_on_the_results": {"notes": ["Charges from +2 to −2 were calculated, in a supercell of 48 atoms whose images lie 11.2 Å apart. There, at one mean-value k-point, away from Γ, VASP relaxed 23 defect structures with PBEsol, and then, with r²SCAN+rVV10, the best at each charge that the defect held. A relaxation stops, often at its first step in the second functional, once it is predicted to gain under 4 meV more in the first or 8 meV in the second, and that gain is counted. One that runs out of steps may have up to 50 meV left. The size correction (after Kumagai and Oba) uses a static permittivity of 13.1 to 15.6 by axis, from our DFT code's perturbation theory with r²SCAN. That functional gives this crystal a direct gap of only 0.21 eV, so the permittivity is a rough one, from a coarse k-mesh that avoids the points of high symmetry.", "VASP then ran DD-RSH-CAM on three of the defect's structures and on the perfect cell, with the atoms held. Those are the states that were stable in r²SCAN or might become so, and the hybrid hasn't tested any other charge. The valence-band top is the perfect cell's highest level, moved by r²SCAN's step from its k-point to the true top, and the gap of 0.9 eV is DD-RSH-CAM's by our DFT code. These values leave out spin–orbit coupling, which narrows the ground state's gap by 0.08 eV. DD-RSH-CAM's share of exact exchange falls from 100% at short range to 11% at long range, which is the inverse of the crystal's electronic permittivity, and is half way between at 0.4 Å.", "As the Fermi level rises through the gap, the defect's charge goes from +2 to 0, then −2. (+2/0) lies 0.45 eV above the valence-band top and 0.47 eV below the conduction-band bottom. It takes more than one electron at once (negative U), and there the charge +1 lies 0.45 eV higher by a hydrogen-like estimate. (0/−2) lies 0.61 eV above the valence-band top and 0.30 eV below the conduction-band bottom. It takes more than one electron at once, and there the charge −1 lies at most 0.30 eV higher (which is what a free electron adds to the charge of 0), so the size of any negative U isn't known.", "Counting from the valence-band top, the study from r²SCAN+rVV10's energies, in HSE06's gap of 0.7 eV, has (+2/0) at 0.12 eV; (0/−2) at 0.35 eV. That puts (+2/0) 0.57 eV and (0/−2) 0.34 eV below HSE06's conduction-band bottom.", "At a charge of −2, its nearest S (at first 2.55 Å away) moves about 0.15 Å inwards, and its 3 nearest Se (at first 2.64 Å away) move about 0.45 Å inwards. At a charge of 0, one Se atom nearby moves 1.1 Å towards the site, and then has 1 Se at 2.43 Å, 1 Hg at 2.68 Å and 1 Cd at 2.73 Å, while one other Se atom moves 0.8 Å towards the site. At a charge of +2, one Se atom nearby moves 2.0 Å towards the site, and then has 2 Se at 2.39 Å.", "The remaining notes are on the crystal's structure and ground state.", "In r²SCAN+rVV10, a gap as narrow as this crystal's is often half the real one, or less."], "on_the_method": {"known_error": "This sort of defect wasn't checked systematically, but donors' levels deeper than 0.1 eV were 0.4 eV from measured ones on average, and anion vacancies' 0.2 eV."}}, "run_times": {"this_property": ["Our DFT code, r²SCAN DFPT permittivity and Born charges with their ground state (4 atoms, 392 k-points, 1,568-point k-mesh for the density and further k-points of its own for the field's response): 65 s on 16 vCPUs (AMD EPYC).", "Our DFT code, RPA@r²SCAN dielectric matrix at one q-point with its ground state (4 atoms, 4 k-points, 968 empty bands, 150 eV screening cutoff): 7 s on 16 vCPUs (AMD EPYC).", "Our DFT code, DD-RSH-CAM single point (4 atoms, 196 k-points): 60 s on 16 vCPUs (AMD EPYC).", "Our DFT code, DD-RSH-CAM's screened stand-in single point with band energies, 2 runs (4 atoms, 196 k-points): 56 s (bands at 1 k-point) and 91 s (bands at 3 k-points) on 16 vCPUs.", "Our DFT code, r²SCAN single point, 2 runs (4 atoms): 6 s (108 k-points) and 12 s (392 k-points) on 4 vCPUs (AMD EPYC).", "Our DFT code, r²SCAN single point with band energies, 4 runs (4 atoms, 242 k-points): from 7 s (bands at 12 k-points) to 20 s (bands at 150 k-points) on 4 vCPUs (AMD EPYC), summing to 45 s.", "Our DFT code, HSE06 single point with band energies, 2 runs (4 atoms, 196 k-points): 29 s (bands at 1 k-point) and 58 s (bands at 3 k-points) on 16 vCPUs (AMD EPYC).", "Our DFT code, r²SCAN single point with band energies (4 atoms, 196 k-points, bands at 4 k-points): 8 s on 4 vCPUs (Intel Xeon Platinum 8488C).", "Our DFT code, r²SCAN DFPT permittivity and Born charges with their ground state (4 atoms, 108 k-points): 4.6 min on 4 vCPUs (Intel Xeon Platinum 8259CL).", "Our DFT code, r²SCAN DFPT Γ-point phonons with their ground state (4 atoms, 108 k-points): 3.9 min on 4 vCPUs (Intel Xeon 6975P-C).", "pydefect, finite-size charge corrections, 22 runs: 2 to 4 s each on 4 vCPUs, summing to 52 s.", "Its runs, timed or not, include those on the perfect crystal, and the semilocal search for the defect's structures."]}}